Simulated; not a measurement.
{"formula": "TlNiPuF6", "space_group": "P-31c", "property": "refractive index and optical absorption", "method": {"name": "r²SCAN+U by independent particles, moved to HSE06's gap, without excitons, local fields, phonons or spin–orbit coupling", "program": "dft", "known_error": "We have no test on magnets, and in our tests on 54 other crystals with direct gaps over 1.2 eV, it missed the refractive index measured below the gap by 3% on average."}, "notes": ["Spin–orbit coupling, which is left out, splits a partly filled f shell, and may change the gap and this spectrum markedly.", "The onsets share the error of HSE06's gap. We have no test on such magnets, and in our tests on four magnetic dioxides of actinides HSE06 missed the measured gap by 0.3 eV on average.", "The remaining notes are on the crystal's structure and ground state.", "A partly filled 5f shell has several states in r²SCAN, and a calculation can end in one that is up to 0.1 eV per atom above the lowest, with another gap and another ranking of the magnetic orders.", "r²SCAN puts the filled 5f levels of plutonium too high and the empty ones too low, so the real gap may be much wider than r²SCAN's, as it was by 1.5 to 2 eV in our tests of three dioxides.", "With spin–orbit coupling a gap in r²SCAN+U is usually too narrow, so it needn't be nearer the real one than the gap without.", "r²SCAN+U can choose the wrong magnetic order, or give one to a crystal that really has none."], "caution": "Some of these results are doubtful; see the notes after them.", "structure": {"cell": {"a": 5.855, "c": 11.311}, "sites": [["Tl", "2b", 0, 0, 0], ["Ni", "2c", "1/3", "2/3", 0.25], ["Pu", "2d", "2/3", "1/3", 0.25], ["F", "12i", 0.0352, 0.3917, 0.1512]], "relaxed_in": "r²SCAN+U (U = 2.4 eV on Ni)", "starting_structure": "a calculated one from the Alexandria database"}, "values": {"refractive_index_at_long_wavelengths": 1.55, "electronic_permittivity": 2.39, "refractive_index_at_589_nm": 1.56, "refractive_index_at_589_nm_by_polarisation": {"across c": 1.57, "along c": 1.54}, "birefringence_at_long_wavelengths": 0.028, "birefringence_at_589_nm": 0.029, "abbe_number": 57, "onset_of_direct_absorption_at_1_per_μm_eV": 4.69, "onset_above_band_gap_eV": 0.83, "onset_of_direct_absorption_at_10_per_μm_eV": 7.22, "direct_absorption_at_589_nm_per_μm": 0, "efficiency_of_an_ideal_solar_cell_0.5_μm_thick_by_direct_absorption_percent": 0.0}, "ground_state": {"method": "r²SCAN+U", "program": "dft", "energy_above_hull_meV_per_atom": 139, "magnetic_order": "antiferromagnetic", "kind_of_order_is_decided_in_this_method": false}, "notes_on_the_results": {"notes": ["Every transition is moved up by 2.57 eV, which makes the least direct gap 3.86 eV, as in HSE06. That is also its band gap.", "The transition across r²SCAN+U's least direct gap, at L, is forbidden or nearly so: its Kane energy 2|p|²/m is under 0.01 eV. No transition at that point up to 3.0 eV higher has a mean Kane energy of 1 eV.", "Direct absorption that is under 1 per μm, but can still matter in a thick piece, begins at the least direct gap of 3.86 eV.", "Some polarisation reaches 1 per μm at 4.68 eV, and at 5.33 eV all of them do, a spread of 0.65 eV. By axis, it is first reached at 4.69 eV across c and 4.72 eV along c. In between, the strongest absorption falls back to 0.08 per μm, at 4.94 eV.", "Up to 11 eV, the mean ε₂, smoothed by 0.1 eV, has peaks of 0.74 at 7.8 eV, 1.6 at 8.6 eV and 2.6 at 10.5 eV.", "The shift exceeds the gap that it corrects, so the strength of the absorption near the edge is uncertain. Where that absorption is strong, the index is uncertain too, even at long wavelengths. In a magnet one shift for all transitions is crude, and those within an ion's own shell, which colour many such crystals, are missing. Its magnetic order, with its orbitals, has less symmetry than the given structure, and so adds to any difference between polarisations. Domains, or warmth, would average that part out. With Tl and Pu, spin–orbit coupling could lower the edge by anything from almost nothing to about 1.2 eV, and no value from this spectrum is corrected for that. If p, d or f levels of Tl and Pu form a band edge, spin–orbit coupling mixes them, which can brighten a weak or forbidden transition, though not one that parity forbids, and can shrink the spread between polarisations. r²SCAN+U misplaces the f levels of Pu, so the transitions from or to them are unreliable.", "The order of its spins splits polarisations that the given structure makes alike, so the spread of the onsets is unsure, and the birefringence may owe something to that order.", "The remaining notes are on the crystal's structure and ground state.", "The ground state's moments on plutonium are the spins alone, without the orbital moments that spin–orbit coupling brings. The real moments on plutonium, and their order, may be quite different, or they may vanish.", "The magnetic order is undecided, since the lowest states are too close to rank with confidence.", "A distortion to a lower symmetry shifts atoms by up to 0.03 Å, which is averaged out in the structure that is given."]}, "run_times": {"this_property": ["HSE06 single point with band energies, 2 runs (18 atoms, 24 k-points, bands at 6 k-points, spin-polarised): 14 to 15 min each on 16 vCPUs (Intel Xeon).", "PBEsol+U single point, 2 runs (18 atoms, 12 k-points, spin-polarised): 28 to 76 s each on 4 vCPUs (Intel Xeon).", "PBEsol+U search for the lowest filling of the orbitals (18 atoms, 12 k-points, spin-polarised, light settings): 3.6 min on 4 vCPUs (Intel Xeon).", "r²SCAN+U single point with independent-particle optics, 2 runs (18 atoms, 120 k-points, spin-polarised): 2.9 min (1 k-point for the optics, 59 empty bands) and 17 min (100 empty bands, k·p interpolation between the k-points) on 16 vCPUs (Intel Xeon).", "Together these used 13 vCPU-hours."]}}